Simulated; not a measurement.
{"formula": "Rb3Ce2PuSe6", "space_group": "C2/m", "property": "relaxed structure and formation energy", "method": {"name": "r²SCAN+rVV10", "program": "dft", "known_error": "On compounds of Pa to Cm in our tests, with or without rVV10, it missed over 50 measured formation enthalpies by 0.07 to 0.08 eV per atom and 147 volumes by 2.2% on average."}, "notes": ["A learned potential took the relaxation's first steps, and DFT finished it. No distortion of lower symmetry was looked for, except any that an order of spins or orbitals brings, so the crystal may be unstable against one.", "The hull is built from a list of measured and predicted phases of these elements, in the same method. Most of those were relaxed by a learned potential and then loosely by DFT, which in a few left the potential's cell as it was.", "In our tests the cohesive energies of Th to Cm missed by up to 1 eV per atom.", "The density takes Pu's mass number as 244.", "A label such as Rb1 counts that element's sites, in the structure's order.", "The formation energy is relative to bcc Rb, fcc Ce, distorted δ-Pu (not its usual form, antiferromagnetic in r²SCAN+rVV10, unlike the real metal) and trigonal Se.", "Our list of phases has no other structure of this formula, so none was compared.", "r²SCAN leaves the 4f electron of trivalent Ce at the Fermi level, which can make an insulator a metal. A partly filled 4f shell has several states in r²SCAN, and a calculation can end in one that is up to 0.1 eV per atom above the lowest.", "A partly filled 5f shell has several states in r²SCAN, and a calculation can end in one that is up to 0.1 eV per atom above the lowest, with another gap and another ranking of the magnetic orders.", "The moments on plutonium are the spins alone, without the orbital moment, which opposes the spin and is usually as large or larger. The real moments on plutonium, and their order, may be quite different, or they may vanish. With five 5f electrons plutonium's real moment is about 1 μB at most, and with six it is zero, so a larger spin here doesn't mean a larger real moment.", "Plutonium has no stable isotope, so this crystal is radioactive.", "r²SCAN+rVV10 can choose the wrong magnetic order, or give one to a crystal that really has none.", "The moment on Ce is the spin alone, without the orbital moment, which opposes the spin and is usually larger."], "caution": "Some of these results are doubtful; see the notes after them.", "structure": {"cell": {"a": 7.583, "b": 13.083, "c": 8.261, "beta": 107.78}, "sites": [["Rb", "2a", 0, 0, 0], ["Rb", "4g", 0, 0.3323, 0], ["Ce", "4h", 0, 0.1664, 0.5], ["Pu", "2d", 0, 0.5, 0.5], ["Se", "4i", 0.2378, 0, 0.7023], ["Se", "8j", 0.2321, 0.3356, 0.7015]], "relaxed_in": "r²SCAN+rVV10", "before_relaxation": {"source": "a calculated one from the Alexandria database", "space_group": "C2/m", "cell": {"a": 7.586, "b": 13.141, "c": 8.363, "beta": 107.6}, "sites": [["Rb", "2a", 0, 0, 0], ["Rb", "4g", 0, 0.3334, 0], ["Ce", "4h", 0, 0.1667, 0.5], ["Pu", "2d", 0, 0.5, 0.5], ["Se", "4i", 0.2328, 0, 0.6977], ["Se", "8j", 0.2324, 0.3334, 0.6976]]}}, "values": {"formation_energy_eV_per_atom": -1.952, "energy_above_hull_meV_per_atom": 0, "cohesive_energy_eV_per_atom": 4.54, "band_gap_eV": 0.41, "gap_is_direct": true, "least_direct_gap_eV": 0.41, "density_g_per_cm3": 5.34, "volume_Å3_per_atom": 32.52, "magnetic_order": "ferromagnetic", "kind_of_order_is_decided_in_this_method": false, "net_moment_μB_per_formula_unit": 7.0, "dimensions_of_bonding": 3, "is_polar": false, "nearest_neighbours_Å": {"Pu–Se": 2.95, "Ce–Se": 2.99, "Rb–Se": 3.43}, "neighbours": {"Rb1": "6 Se (4 at 3.43 and 2 at 3.46 Å) [RbSe₆ octahedron, angles 78 to 102°]", "Rb2": "6 Se (4 at 3.44 and 2 at 3.46 Å) [RbSe₆ octahedron, angles 78 to 102°]", "Ce": "6 Se (4 at 2.99 and 2 at 3.00 Å) [CeSe₆ octahedron, angles 85 to 95°]", "Pu": "6 Se (4 at 2.95 and 2 at 2.96 Å) [PuSe₆ octahedron, angles 86 to 94°]", "Se1": "1 Pu at 2.96 Å, 2 Ce at 2.99 Å and 3 Rb (2 at 3.44 and 1 at 3.46 Å)", "Se2": "1 Pu at 2.95 Å, 2 Ce at 2.99 and 3.00 Å and 3 Rb (1 at 3.43, 1 at 3.44 and 1 at 3.46 Å)"}, "lowest_mixture_of_other_formulas": [{"formula": "RbCeSe2", "space_group": "R-3m", "share_of_atoms": 0.667, "formation_energy_eV_per_atom": -2.017, "structure_is_from": "the Materials Project"}, {"formula": "RbPuSe2", "space_group": "R-3m", "share_of_atoms": 0.333, "formation_energy_eV_per_atom": -1.82, "structure_is_by_analogy": true}], "energy_above_that_mixture_meV_per_atom": -1}, "notes_on_the_results": {"notes": ["Through its 6 Se, Ce shares edges with 3 Ce and 3 Pu. Through its 6 Se, Pu shares edges with 6 Ce. That count leaves out Rb.", "The magnetic order is undecided, since the lowest states are too close to rank with confidence.", "The band gap is direct, at a point near k = (0.29, 0, 0.21). Both edges of the gap belong to the majority spin. The valence bands are as high at the zone-boundary point k = (0, 0, 0.5), to within 0.01 eV. r²SCAN puts the filled 5f levels of plutonium too high and the empty ones too low, so the real gap may be much wider than r²SCAN's. Here k is in the reciprocal axes of the conventional cell.", "Its bands and formation energy have no values with spin–orbit coupling, since the further runs for that didn't find the crystal's gap again, even without the coupling. In r²SCAN+rVV10 their gaps are 0.50 eV with it and 0.21 eV without it, on their own k-mesh."]}, "run_times": {"relaxation_and_ground_state": ["The learned potential PET-OMat, first guess at the structure, which DFT may not use (12 atoms): 10 s on 4 vCPUs (AMD EPYC).", "r²SCAN+rVV10 single point, 2 runs (12 atoms, spin-polarised): 5.2 min (3×3×3 k-mesh) and 7.0 min (36 k-points, light settings) on 4 vCPUs (Intel Xeon).", "r²SCAN+rVV10 single point, 17 runs (spin-polarised): from 52 s (24 atoms, 20 k-points, light settings) to 9.8 min (24 atoms, 50 k-points) on 16 vCPUs, summing to 79 min.", "r²SCAN+rVV10 relaxation, 2 runs (12 atoms, spin-polarised): 5.2 min (100 k-points, 3 steps) and 5.4 min (48 k-points, 6 steps) on 16 vCPUs (Intel Xeon).", "r²SCAN+rVV10 relaxation (24 atoms, 30 k-points, spin-polarised, 4 steps): 12 min on 32 vCPUs (AMD EPYC).", "r²SCAN+rVV10 single point, with its SCF unconverged (24 atoms, 20 k-points, spin-polarised, light settings): 87 s on 16 vCPUs (AMD EPYC).", "r²SCAN+rVV10 relaxation, with its SCF unconverged (24 atoms, 30 k-points, spin-polarised): 11 min on 16 vCPUs (Intel Xeon).", "r²SCAN+rVV10 single point with band energies, 3 runs (12 atoms, spin-polarised): from 2.6 min (100 k-points, bands at 17 k-points) to 3.5 min (32 k-points, bands at 18 k-points) on 16 vCPUs (Intel Xeon), summing to 9.2 min.", "r²SCAN+rVV10+SOC single point with band energies, 2 runs (12 atoms, 32 k-points): 7.0 min (bands at 18 k-points) and 11 min (with a search for the band edges over many further k-points) on 16 vCPUs.", "Together these used 41 vCPU-hours."]}}